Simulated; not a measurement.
{"formula": "Ba3Fe2O7", "space_group": "I4/mmm", "property": "electric field gradients and quadrupole couplings", "method": {"name": "r²SCAN+U (U = 2.5 eV on Fe)", "program": "dft", "known_error": "In our tests on 74 crystals, none a known magnet or with a U, 83 quadrupole couplings lay typically 10% from the measured ones, but small ones can be far off, and in four salts with nearly degenerate d orbitals Fe's Mössbauer splittings were mostly 1.6 to 3 times too large."}, "notes": ["The gradients are for atoms at rest. Vzz is the tensor's principal value of largest size. A coupling is the size of eQVzz/h, for the isotope's tabulated quadrupole moment Q (Stone, IAEA, INDC(NDS)-0833, 2021). A site's number counts its element's sites in the structure's order.", "The gradients are those of the magnetic state, whose order, uneven filling of the orbitals or slight distortion can give a site a gradient or an asymmetry that the structure's symmetry forbids. Where it makes a site's atoms differ, the largest is given. An NQR line leaves out the hyperfine field of that order, which would split it.", "The remaining notes are on the crystal's structure and ground state.", "r²SCAN+U can choose the wrong magnetic order, or give one to a crystal that really has none."], "caution": "Some of these results are doubtful; see the notes after them.", "values": {"sites": {"Ba1": {"Vzz_1e21_V_per_m2": 1.75, "asymmetry": 0.0, "isotope": "137Ba", "quadrupole_coupling_size_MHz": 9.96, "highest_NQR_line_MHz": 4.98}, "Ba2": {"Vzz_1e21_V_per_m2": 1.32, "asymmetry": 0.0, "isotope": "137Ba", "quadrupole_coupling_size_MHz": 7.56, "highest_NQR_line_MHz": 3.78}, "Fe": {"Vzz_1e21_V_per_m2": -3.32, "asymmetry": 0.0}, "O1": {"Vzz_1e21_V_per_m2": 13.4, "asymmetry": 0.0, "Vzz_axis": "along c (towards a neighbouring Fe)", "isotope": "17O", "quadrupole_coupling_size_MHz": 8.28, "highest_NQR_line_MHz": 2.48}, "O2": {"Vzz_1e21_V_per_m2": 8.33, "asymmetry": 0.0, "Vzz_axis": "along c (towards a neighbouring Fe)", "isotope": "17O", "quadrupole_coupling_size_MHz": 5.16, "highest_NQR_line_MHz": 1.55}, "O3": {"Vzz_1e21_V_per_m2": 13.0, "asymmetry": 0.09, "Vzz_axis": "at right angles to c (towards a neighbouring Fe)", "isotope": "17O", "quadrupole_coupling_size_MHz": 8.04, "highest_NQR_line_MHz": 2.41}}}, "structure": {"cell": {"a": 3.986, "c": 21.065}, "sites": [["Ba", "2a", 0, 0, 0], ["Ba", "4e", 0, 0, 0.1824], ["Fe", "4e", 0, 0, 0.4056], ["O", "2b", 0, 0, 0.5], ["O", "4e", 0, 0, 0.3144], ["O", "8g", 0, 0.5, 0.0944]], "relaxed_in": "r²SCAN+U (U = 2.5 eV on Fe)", "starting_structure": "a calculated one from the Alexandria database"}, "ground_state": {"method": "r²SCAN+U", "program": "dft", "energy_above_hull_meV_per_atom": 19, "magnetic_order": "ferromagnetic", "kind_of_order_is_decided_in_this_method": false}, "notes_on_the_results": {"notes": ["By Löwdin's projections, O1's p orbital along the axis of Vzz holds 1.48 electrons, and the two across it 1.75 each on average; O2's p orbital along the axis of Vzz holds 1.53 electrons, and the two across it 1.72 each on average; O3's p orbital along the axis of Vzz holds 1.49 electrons, and the two across it 1.74 each on average. These counts move charge from anions to cations, so they compare only between sites with like neighbours, and to about 0.03 electron. In our tests such counts followed large changes of a gradient, but not always those of about 10%.", "At Ba1, Ba2 and Fe, a coarser mesh of k-points may change the gradient by up to a quarter, or by 0.04 × 10²¹ V/m² where it is small.", "The remaining notes are on the crystal's structure and ground state.", "The magnetic order is undecided, since the lowest states are too close to rank with confidence.", "The Fe ions lie on a symmetry axis and, by a rough count from the net moment, may have their d level partly filled, and no run started from a Jahn–Teller distortion that alternates from ion to ion. So r²SCAN+U could have missed a gap that needs such a distortion, or an order of the orbitals or charges.", "The electrons with a U may settle in several states, and this is the lowest that a search found in this cell.", "The crystal comes out as a metal with its U, which suits insulators: a U favours moments, and an order of charges or orbitals that would open a gap can be missed."]}, "run_times": {"this_property": ["r²SCAN+U single point with electric field gradients, 2 runs (12 atoms, spin-polarised): 23 s (675 k-points) and 34 s (1,152 k-points) on 16 vCPUs (AMD EPYC).", "r²SCAN+U single point (12 atoms, 1,600 k-points, spin-polarised): 42 s on 16 vCPUs (AMD EPYC).", "Together these used 26 vCPU-minutes."]}}